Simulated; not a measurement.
{"formula": "Ge2Sb2S5", "space_group": "P-3m1", "property": "surface energy and work function", "of": {"face": "(0 0 0 1)", "termination": "S, with Ge at 1.18 Å beneath it as cut"}, "method": {"name": "r²SCAN+rVV10 on a slab", "program": "dft", "known_error": "In our r²SCAN tests, work functions were 0.2 eV too low on average and up to 0.7 (37 faces of 16 crystals), and five elements' mean surface energies within 21% of measurement; compounds' are untested."}, "notes": ["The surface stress is rough: in our test on one face of a metal, it went from 0.8 to 1.9 N/m with the mesh and the thickness.", "Layers, chains or molecules can stay where the learned potential left them, with forces under the limit, so the outer atoms' moves are unsure.", "The cut breaks no bond between nearest neighbours.", "The slab is bare and stoichiometric. A learned potential (PET-OMat) chose its cut and starting positions, from which r²SCAN+rVV10 relaxed it. A reconstruction may have been missed, and no other thickness was tried.", "The values leave out spin–orbit coupling."], "caution": "Some of these results are doubtful; see the notes after them.", "structure": {"cell": {"a": 3.788, "c": 16.532}, "sites": [["Ge", "2c", 0, 0, 0.3415], ["Sb", "2d", "1/3", "2/3", 0.1121], ["S", "1a", 0, 0, 0], ["S", "2d", "1/3", "2/3", 0.4127], ["S", "2d", "1/3", "2/3", 0.7969]], "relaxed_in": "r²SCAN+rVV10", "starting_structure": "a calculated one from the Alexandria database", "slab": {"atoms": 9, "thickness_A": 16.5, "surface_cell": {"a": 3.79, "b": 3.79, "gamma": 120.0}}}, "values": {"surface_energy_J_per_m2": 0.14, "cleavage_energy_meV_per_A2": 17.6, "work_function_eV": null, "tensile_surface_stress_averaged_over_directions_N_per_m": 0.2, "outer_atoms_move_out_from_slab_middle_A": {"S": 0.04}}, "ground_state": {"method": "r²SCAN+rVV10", "program": "dft", "energy_above_hull_meV_per_atom": 141, "magnetic_order": "none"}, "notes_on_the_results": {"notes": ["The crystal has next to no gap, but the slab has one of 0.33 eV, and its Fermi level is taken at the middle of that. So its levels are unreliable, and aren't given as values.", "The remaining notes are on the crystal's structure and ground state.", "The ground state's bands, in r²SCAN+rVV10, touch or overlap only slightly, and that functional can close a real gap."]}, "run_times": {"this_property": ["The learned potential PET-OMat, first guess at the structure, which DFT may not use (9 atoms): 10 s on 4 vCPUs (AMD EPYC).", "The learned potential PET-OMat, screening and relaxations of candidate slabs, 3 runs (at most 112 atoms): from 2.5 min (1 face) to 4.4 min (14 faces) on 16 vCPUs, summing to 9.4 min.", "r²SCAN+rVV10 relaxation in a fixed cell, 4 runs (cell with vacuum): from 7 s (9 atoms, 100 k-points, 5 steps) to 5.7 min (108 atoms, 9 k-points, 10 steps) on 16 vCPUs, summing to 12 min.", "r²SCAN+rVV10 single point (9 atoms, 225 k-points, cell with vacuum): 10 s on 4 vCPUs (AMD EPYC).", "r²SCAN+rVV10 single point, 7 runs: from 7 s (9 atoms, 900 k-points) to 4.0 min (108 atoms, 20 k-points, cell with vacuum) on 16 vCPUs, summing to 9.3 min.", "r²SCAN+rVV10 single point with band energies, 2 runs (cell with vacuum): 6 s (9 atoms, 225 k-points, bands at 16 k-points) and 2.3 min (54 atoms, 36 k-points, bands at 17 k-points) on 16 vCPUs (AMD EPYC).", "Together these used 8.8 vCPU-hours.", "These runs were for 4 cuts of its faces together."]}}